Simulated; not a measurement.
{"material": "amorphous SiO₂/largely crystalline HfO₂ with an oxide layer of Gd", "family": "dipole layers between amorphous silica and largely crystalline hafnia", "design": {"dopant": "Gd", "codopant": null, "share": 50}, "added_cations_1e14_per_cm2": {"Gd": 7.26}, "method": "Learned potentials made this structure. NEP89 quenched the two films, and PET-MAD relaxed them, and then, with every mass set to 25 u, melted the middle of the stack at 5000 K, held it at 3200 K for 4.5 ps, cooled it to 1400 K in 9 ps and then to 100 K, and relaxed it. r²SCAN in VASP at 420 eV (PAW, Γ point, dipole correction) then relaxed it for up to 12 steps, towards 0.12 eV/Å. Atoms tagged 0 stayed where the potentials put them, and those tagged 2 moved as one body. A threshold shift is the vacuum step of a blank, which is the same stack with a layer of HfO₂, less this stack's. The learned potential is poor for open 4f shells, so it melted Y in place of Gd, and only the DFT relaxation tells the two apart. There Gd is trivalent, with its 4f electrons held in the core, so their levels are left out of the gap. Our DFT code has no PAW file of Eu, Gd or Yb with 4f in the core, so VASP calculated these cells. The undoped ones are our DFT code's.", "check_against_measurements": "This method missed its check: for six elements, differences between mean shifts were 0.32 V off, where 0.25 was allowed and predicting no change gives 0.44. That supports a large change's direction, and not its size. The other quantities are unchecked. Measured with Gd alone, in other stacks: about −0.35 V from a cap of unknown dose, though +0.11 V without the gate's silicon overlayer (Caraveo-Frescas et al., Applied Physics Letters, 2012).", "limits": "There is no silicon channel, gate metal or fixed charge, and the layer was put at the interface by hand. The potentials have no explicit long-range electrostatics. PET-MAD's energies favour large dipoles more than r²SCAN's do, so it probably exaggerates differences between layers. The slab's free faces can set its gap. The melt's height is fixed by an assumed volume for each oxide, which the added thickness mostly repeats.", "note": "This is one small glass. Its step scatters from glass to glass by 0.6 to 1.2 V, depending on the layer, so only the mean of many is a prediction. A state's shares are of its weight inside VASP's PAW spheres, and another division would give other shares.", "zero_of_the_shifts": "The blank only adds HfO₂ to HfO₂, which should shift nothing, yet its vacuum step lies 0.26 ± 0.05 V from that of the stack with no layer, for an unknown cause. So the zero of these shifts is unsure by about that much, and those from the blank were mostly more negative than the measured ones.", "threshold_shift_of_all_cells_V": {"mean": -0.396, "standard_error": 0.07, "cells": 127, "mean_from_the_stack_with_no_layer": -0.132}, "r2SCAN": {"vacuum_step_hafnia_less_silica_eV": 0.315, "slab_gap_eV": 3.515, "highest_filled_state_shares": {"O": 0.95, "Si": 0.0, "Hf": 0.05, "Gd": 0.0}, "lowest_empty_state_shares": {"O": 0.19, "Si": 0.06, "Hf": 0.01, "Gd": 0.74}, "threshold_shift_V": -1.231, "largest_force_left_eV_per_angstrom": 0.127, "dopants": {"Gd": {"effective_coordination_number": 4.93, "oxygen_bond_angstrom": 2.246, "share_of_its_oxygens_on_Si": 0.33, "share_of_its_oxygens_on_Hf": 0.63}}, "Si_O_Si_bridges": 42, "oxygens_on_one_Si": 12, "O_O_bonds": 0}, "structure_from_the_learned_potentials": {"cell_angstrom": [10.5, 10.5, 30.0], "elements": "O O O O O O O O O O Si O O Si O Si O Si Si Si O O Si O Si Si O O O O O O O O O Si Si Si Si O O O O Si Si Si Si O O O O O O Si O Si Si Si O Si Si O O O Si O O O O O O O O O Hf O O Hf O O O O Hf Hf O Hf Hf O O O O O O O Hf Hf Hf O O O Hf O O O O Hf O O O O O Hf Hf O O O O Hf O O O Hf Hf O O Hf Hf O O O Hf O Hf O O Hf Hf O Hf O Hf O O O Gd O O O O Gd Gd O O O Gd O O O O Gd Gd Gd Gd O", "tags": "11111101011001100110110011000111111010000000110010101101010001010100000021221212222211112112111112211221111222121222221121212211222221111121221111111111111111111111", "positions_angstrom": [[9.645, 9.846, 11.166], [2.93, 6.722, 13.443], [7.555, 9.191, 12.211], [1.338, 0.557, 10.364], [0.492, 2.719, 11.676], [0.134, 1.918, 15.624], [4.453, 9.65, 7.121], [7.021, 8.776, 14.828], [8.537, 1.467, 6.673], [8.691, 7.218, 10.832], [3.187, 5.611, 12.312], [7.376, 3.233, 5.36], [0.946, 4.693, 7.362], [4.123, 2.718, 12.788], [5.761, 0.092, 10.932], [6.876, 3.673, 9.283], [5.668, 2.308, 6.885], [6.038, 9.198, 11.718], [1.688, 2.121, 10.702], [7.638, 4.477, 6.401], [7.564, 4.642, 10.403], [7.024, 2.121, 9.83], [7.037, 1.801, 6.145], [3.736, 7.984, 9.18], [0.563, 3.493, 15.511], [10.477, 10.297, 9.881], [4.227, 7.091, 6.774], [0.634, 2.072, 6.953], [2.06, 8.692, 7.255], [9.764, 8.003, 13.116], [1.717, 5.113, 11.756], [4.048, 6.083, 10.985], [5.118, 8.962, 13.018], [8.591, 6.664, 16.054], [9.635, 4.868, 11.655], [10.15, 5.696, 7.385], [8.979, 8.498, 11.851], [1.544, 3.213, 7.691], [5.978, 0.838, 9.532], [6.539, 0.26, 5.768], [0.088, 8.867, 9.087], [5.784, 6.479, 8.75], [7.687, 3.846, 7.899], [4.573, 2.698, 8.011], [5.717, 7.991, 14.202], [4.814, 7.051, 9.948], [0.469, 8.68, 7.505], [9.09, 5.178, 6.26], [5.855, 7.974, 10.721], [5.279, 3.87, 8.925], [3.912, 1.988, 14.206], [10.352, 9.984, 6.729], [3.075, 2.261, 11.535], [7.133, 9.865, 16.026], [9.738, 0.863, 8.86], [0.509, 4.226, 12.339], [5.798, 6.813, 7.143], [8.928, 5.695, 10.407], [4.536, 1.378, 8.967], [9.944, 0.983, 7.259], [3.575, 8.362, 7.591], [4.596, 8.044, 15.395], [6.461, 5.6, 6.314], [0.485, 4.077, 13.94], [6.073, 9.755, 6.984], [8.666, 10.368, 15.869], [9.519, 5.755, 8.879], [6.605, 8.215, 6.832], [3.15, 3.108, 7.35], [6.627, 10.364, 8.4], [1.504, 2.949, 9.279], [10.481, 7.232, 6.988], [4.605, 1.405, 22.823], [0.968, 5.067, 18.58], [1.103, 8.126, 24.212], [1.1, 9.38, 22.629], [10.461, 9.1, 17.262], [6.351, 5.541, 23.112], [4.862, 0.657, 19.126], [1.105, 6.654, 22.825], [6.351, 4.167, 24.582], [8.099, 9.382, 22.63], [9.852, 5.543, 23.112], [4.604, 2.874, 24.214], [2.795, 5.594, 20.979], [1.07, 1.444, 20.58], [9.908, 5.992, 17.407], [7.807, 8.462, 20.072], [8.102, 6.657, 22.822], [7.935, 5.466, 18.648], [2.434, 3.009, 20.174], [1.105, 4.129, 22.632], [4.682, 5.859, 18.899], [6.624, 0.656, 20.951], [6.392, 4.176, 18.278], [2.438, 7.487, 15.217], [3.196, 9.9, 19.195], [2.854, 1.727, 24.64], [2.852, 4.168, 24.591], [6.616, 9.046, 17.352], [8.18, 1.966, 20.196], [9.848, 1.728, 24.64], [2.854, 6.978, 24.64], [6.269, 6.19, 21.0], [4.413, 3.157, 18.3], [1.004, 4.59, 20.493], [2.051, 3.692, 16.145], [6.352, 9.418, 24.588], [8.103, 1.41, 22.814], [4.602, 6.657, 22.821], [2.987, 0.598, 20.921], [9.85, 0.292, 23.113], [4.479, 2.28, 20.228], [6.351, 6.976, 24.639], [9.852, 6.978, 24.638], [4.608, 9.381, 22.627], [4.599, 4.129, 22.631], [2.852, 0.292, 23.112], [10.209, 2.924, 20.301], [0.752, 6.648, 15.97], [1.101, 1.405, 22.829], [4.292, 6.924, 20.542], [4.604, 8.126, 24.212], [5.977, 5.791, 16.79], [2.853, 9.419, 24.581], [8.102, 2.876, 24.208], [6.588, 9.854, 19.403], [2.743, 8.209, 20.07], [8.102, 4.134, 22.626], [6.357, 1.725, 24.637], [8.101, 8.126, 24.213], [9.851, 4.17, 24.584], [6.355, 0.289, 23.112], [9.817, 0.48, 20.968], [1.241, 0.254, 18.984], [5.112, 7.408, 17.364], [8.186, 6.515, 20.318], [6.207, 6.529, 13.795], [1.102, 2.878, 24.217], [8.026, 3.266, 14.18], [2.853, 5.54, 23.117], [9.847, 9.419, 24.585], [9.834, 5.56, 21.058], [9.774, 7.158, 19.045], [9.718, 8.351, 15.23], [5.665, 2.622, 12.274], [8.237, 0.386, 18.861], [3.239, 0.017, 17.179], [7.994, 2.834, 18.389], [7.687, 2.819, 12.236], [7.26, 5.196, 15.129], [3.175, 6.933, 17.065], [9.791, 4.158, 16.354], [6.281, 3.157, 20.199], [4.51, 1.803, 16.275], [6.326, 0.749, 15.949], [6.398, 3.372, 16.409], [1.461, 9.139, 14.976], [5.01, 8.48, 19.205], [8.315, 2.137, 16.232], [9.876, 9.286, 19.273], [1.166, 0.154, 16.524], [2.928, 4.841, 17.779], [3.876, 4.325, 12.983]]}, "structure_after_r2SCAN": {"cell_angstrom": [10.5, 10.5, 30.0], "elements": "O O O O O O O O O O Si O O Si O Si O Si Si Si O O Si O Si Si O O O O O O O O O Si Si Si Si O O O O Si Si Si Si O O O O O O Si O Si Si Si O Si Si O O O Si O O O O O O O O O Hf O O Hf O O O O Hf Hf O Hf Hf O O O O O O O Hf Hf Hf O O O Hf O O O O Hf O O O O O Hf Hf O O O O Hf O O O Hf Hf O O Hf Hf O O O Hf O Hf O O Hf Hf O Hf O Hf O O O Gd O O O O Gd Gd O O O Gd O O O O Gd Gd Gd Gd O", "tags": "11111101011001100110110011000111111010000000110010101101010001010100000021221212222211112112111112211221111222121222221121212211222221111121221111111111111111111111", "positions_angstrom": [[9.517, 9.878, 11.102], [2.883, 6.79, 13.404], [7.502, 9.179, 12.223], [1.27, 0.587, 10.425], [0.467, 2.828, 11.682], [0.051, 2.28, 15.48], [4.453, 9.65, 7.121], [6.825, 9.084, 14.666], [8.537, 1.467, 6.673], [8.564, 7.262, 10.738], [3.182, 5.676, 12.292], [7.376, 3.233, 5.36], [0.946, 4.693, 7.362], [4.012, 2.758, 12.824], [5.818, 0.172, 10.952], [6.876, 3.673, 9.283], [5.668, 2.308, 6.885], [6.009, 9.245, 11.668], [1.636, 2.159, 10.728], [7.638, 4.477, 6.401], [7.561, 4.641, 10.395], [7.014, 2.124, 9.804], [7.037, 1.801, 6.145], [3.736, 7.984, 9.18], [0.509, 3.844, 15.43], [10.451, 10.3, 9.887], [4.227, 7.091, 6.774], [0.634, 2.072, 6.953], [2.06, 8.692, 7.255], [9.766, 7.992, 12.982], [1.759, 5.181, 11.624], [4.117, 6.13, 11.011], [4.954, 9.086, 12.855], [8.549, 7.063, 15.901], [9.663, 5.015, 11.596], [10.15, 5.696, 7.385], [8.906, 8.499, 11.781], [1.544, 3.213, 7.691], [5.978, 0.838, 9.532], [6.539, 0.26, 5.768], [0.088, 8.867, 9.087], [5.784, 6.479, 8.75], [7.687, 3.846, 7.899], [4.573, 2.698, 8.011], [5.569, 8.209, 14.096], [4.836, 7.08, 9.945], [0.469, 8.68, 7.505], [9.09, 5.178, 6.26], [5.876, 8.078, 10.608], [5.279, 3.87, 8.925], [3.674, 2.098, 14.252], [10.352, 9.984, 6.729], [3.025, 2.29, 11.54], [7.033, 10.216, 15.796], [9.738, 0.863, 8.86], [0.515, 4.378, 12.263], [5.798, 6.813, 7.143], [8.878, 5.734, 10.377], [4.536, 1.378, 8.967], [9.944, 0.983, 7.259], [3.575, 8.362, 7.591], [4.461, 8.332, 15.269], [6.461, 5.6, 6.314], [0.504, 4.387, 13.861], [6.073, 9.755, 6.984], [8.558, 10.68, 15.567], [9.519, 5.755, 8.879], [6.605, 8.215, 6.832], [3.15, 3.108, 7.35], [6.627, 10.364, 8.4], [1.504, 2.949, 9.279], [10.481, 7.232, 6.988], [4.615, 2.032, 22.588], [0.864, 5.553, 18.423], [1.113, 8.753, 23.978], [1.11, 10.007, 22.395], [10.545, 9.736, 16.954], [6.362, 6.168, 22.877], [4.866, 1.226, 18.892], [1.115, 7.281, 22.59], [6.361, 4.793, 24.348], [8.109, 10.009, 22.395], [9.862, 6.17, 22.878], [4.615, 3.501, 23.979], [2.786, 6.175, 20.754], [1.093, 2.023, 20.346], [9.812, 6.389, 17.3], [7.82, 9.066, 19.838], [8.112, 7.284, 22.588], [7.916, 6.018, 18.516], [2.43, 3.593, 19.94], [1.116, 4.755, 22.398], [4.702, 6.379, 18.767], [6.638, 1.172, 20.728], [6.395, 4.698, 18.184], [2.377, 7.743, 15.084], [3.204, 10.426, 19.03], [2.864, 2.354, 24.405], [2.862, 4.794, 24.356], [6.557, 9.462, 17.17], [8.19, 2.499, 20.069], [9.858, 2.355, 24.405], [2.865, 7.605, 24.406], [6.294, 6.788, 20.795], [4.45, 3.69, 18.208], [0.975, 5.154, 20.334], [1.988, 3.998, 16.1], [6.362, 10.045, 24.353], [8.113, 2.037, 22.579], [4.613, 7.283, 22.586], [3.006, 1.201, 20.723], [9.86, 0.919, 22.878], [4.481, 2.806, 20.085], [6.361, 7.602, 24.405], [9.863, 7.604, 24.404], [4.619, 10.008, 22.393], [4.61, 4.756, 22.397], [2.862, 0.919, 22.878], [10.217, 3.499, 20.182], [0.689, 7.034, 15.883], [1.112, 2.031, 22.595], [4.298, 7.49, 20.373], [4.614, 8.753, 23.977], [5.952, 6.231, 16.641], [2.863, 10.046, 24.347], [8.113, 3.503, 23.974], [6.572, 10.397, 19.157], [2.742, 8.765, 19.916], [8.113, 4.761, 22.392], [6.367, 2.352, 24.402], [8.112, 8.753, 23.979], [9.861, 4.796, 24.349], [6.365, 0.916, 22.877], [9.814, 1.078, 20.716], [1.318, 0.842, 18.759], [5.048, 7.824, 17.242], [8.194, 7.141, 20.13], [6.073, 6.757, 13.687], [1.113, 3.504, 23.982], [7.974, 3.469, 14.122], [2.864, 6.166, 22.882], [9.858, 10.046, 24.35], [9.86, 6.215, 20.837], [9.732, 7.748, 18.766], [9.715, 8.717, 15.058], [5.562, 2.57, 12.366], [8.182, 0.974, 18.544], [3.345, 0.308, 17.022], [8.053, 3.446, 18.343], [7.61, 2.638, 12.327], [7.29, 5.504, 14.994], [3.109, 7.315, 16.958], [9.738, 4.547, 16.222], [6.276, 3.672, 20.086], [4.531, 2.208, 16.303], [6.285, 1.138, 15.758], [6.417, 3.767, 16.379], [1.495, 9.406, 14.67], [5.01, 9.012, 19.056], [8.317, 2.438, 16.284], [9.898, 9.898, 18.967], [1.378, 0.589, 16.086], [2.871, 5.246, 17.721], [3.841, 4.38, 12.97]]}, "run_times": ["melt and quench of 2 cells with the learned potential PET-MAD, 64 runs (164 atoms): 2,354 to 4,982 s each on 4 vCPUs (AMD EPYC, Intel Xeon).", "r²SCAN relaxation in VASP, 128 runs (164 atoms): 1,077 to 14,718 s each on 16 vCPUs (AMD EPYC, Intel Xeon).", "HSE06 single point in VASP, 4 runs (164 atoms): 1,086 to 1,858 s each on 16 vCPUs (AMD EPYC)."]}